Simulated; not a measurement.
{"formula": "Sc7Sn3N2", "space_group": "I4/mmm", "property": "Bader charges", "method": {"name": "r²SCAN, with Bader's analysis of the density", "program": "our DFT code", "known_error": "In our tests on over 100 crystals, our DFT code's and VASP's mean charges of an element differed by 0.01 e in the median, and by about 0.3 e at most, in perchlorates, where our DFT code's match a calculation with all the electrons."}, "notes": ["Sites are numbered by element in the order of the structure's list, and are given only where an element's atoms differ by 0.05 e or more.", "A Bader charge is not an oxidation state: in a salt it's usually smaller, and in an alloy it also counts how the atoms share the space.", "Our own script averages the atoms' charges, and gives any maximum of the density on a bond between two like atoms of a non-metal or metalloid to those atoms.", "Electrons between the atoms, as in an electride, count as an atom's unless the density has a maximum there.", "The values leave out spin–orbit coupling."], "structure": {"cell": {"a": 4.408, "c": 23.795}, "sites": [["Sc", "2a", 0, 0, 0], ["Sc", "4e", 0, 0, 0.1893], ["Sc", "8g", 0, 0.5, 0.0936], ["Sn", "2b", 0, 0, 0.5], ["Sn", "4e", 0, 0, 0.3161], ["N", "4e", 0, 0, 0.0945]], "relaxed_in": "r²SCAN", "starting_structure": "a calculated one from the Alexandria database"}, "values": {"mean_charges_e": {"Sc": 1.49, "Sn": -2.12, "N": -2.05}, "charges_of_unlike_sites_e": {"Sc1": 1.44, "Sc2": 1.54, "Sc3": 1.48, "Sn1": -2.29, "Sn2": -2.03}, "mean_basin_volumes_Å3": {"Sc": 11.9, "Sn": 39.8, "N": 14.3}}, "ground_state": {"method": "r²SCAN", "program": "our DFT code", "energy_above_hull_meV_per_atom": 15, "magnetic_order": "none"}, "run_times": {"this_property": ["Our DFT code, r²SCAN single point with Bader charges (12 atoms, 512 k-points): 37 s on 4 vCPUs (AMD EPYC)."]}}